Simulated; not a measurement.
{"formula": "ScHS", "space_group": "P-6m2", "property": "refractive index and optical absorption", "method": {"name": "r²SCAN by independent particles, moved to HSE06's gap, without excitons, local fields, phonons or spin–orbit coupling", "program": "dft", "known_error": "In our tests on 54 crystals with direct gaps over 1.2 eV, it missed the refractive index measured below the gap by 3% on average, while Abbe numbers were about a quarter too high, and absorption near the edge was often only half the measured."}, "notes": ["The onsets share the error of HSE06's gap. In our tests on 150 semiconductors to which it gave 1 to 4 eV, HSE06 missed the measured gap by 0.3 eV on average, and was up to about 1 eV too narrow in ionic ones.", "The remaining notes are on the crystal's structure and ground state.", "The gap in r²SCAN is typically 20 to 30% too narrow, by our tests."], "structure": {"cell": {"a": 3.5, "c": 3.523}, "sites": [["Sc", "1a", 0, 0, 0], ["H", "1c", "1/3", "2/3", 0], ["S", "1f", "2/3", "1/3", 0.5]], "relaxed_in": "r²SCAN", "starting_structure": "a calculated one, made by putting other elements into a structure from the Materials Project or the Crystallography Open Database and relaxing it with the learned potential PET-OMat"}, "values": {"refractive_index_at_long_wavelengths": 3.02, "electronic_permittivity": 9.12, "refractive_index_at_589_nm": 3.36, "refractive_index_at_589_nm_by_polarisation": {"across c": 3.41, "along c": 3.26}, "birefringence_at_long_wavelengths": 0.073, "birefringence_at_589_nm": 0.151, "abbe_number": null, "onset_of_direct_absorption_at_1_per_μm_eV": 1.71, "onset_above_band_gap_eV": 0.01, "onset_of_direct_absorption_at_10_per_μm_eV": 2.71, "direct_absorption_at_589_nm_per_μm": 6.7, "efficiency_of_an_ideal_solar_cell_0.5_μm_thick_by_direct_absorption_percent": 28.3}, "ground_state": {"method": "r²SCAN", "program": "dft", "energy_above_hull_meV_per_atom": 0, "magnetic_order": "none"}, "notes_on_the_results": {"notes": ["Every transition is moved up by 0.48 eV, which makes the least direct gap 1.71 eV, as in HSE06. That is also its band gap.", "The transition across r²SCAN's least direct gap, at A, is allowed: its Kane energy 2|p|²/m is 7.85 eV, as a mean over polarisations (12 across c and 0.00 along c). That is summed over the 2 transitions within about 0.03 eV of the lowest.", "Some polarisation reaches 1 per μm at 1.71 eV, and at 2.87 eV all of them do, a spread of 1.17 eV. By axis, it is first reached at 1.71 eV across c and 2.87 eV along c.", "Up to 9 eV, the mean ε₂, smoothed by 0.1 eV, has peaks of 13 at 4.0 eV and 13 at 5.7 eV.", "Light of 589 nm lies above the direct gap, so the index there is the real part of a complex one, which we haven't tested and which can change fast with the wavelength. The mean index doesn't rise from 656 nm to 486, where it is 3.40 and 3.37, so it has no Abbe number.", "Sunlight (AM1.5G) offers 22.3 mA/cm² above the band gap of 1.71 eV, of which a film 500 nm thick on a mirror, with no reflection at its front, absorbs 21.9. With only the radiative loss of a perfect absorber with that gap, a film's efficiency would be 28.3%."]}, "run_times": {"this_property": ["HSE06 single point with band energies (3 atoms, 8×8×8 k-mesh, bands at 2 k-points): 11 s on 16 vCPUs (Intel Xeon).", "r²SCAN single point with independent-particle optics (3 atoms, 8×8×8 k-mesh, 24 bands, k·p interpolation between the k-points): 7 s on 4 vCPUs (AMD EPYC).", "r²SCAN single point with independent-particle optics (3 atoms, 8×8×8 k-mesh, 1 k-point for the optics, 10 empty bands): 3 s on 4 vCPUs (AMD EPYC).", "Together these used 3.6 vCPU-minutes."]}}